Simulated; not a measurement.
{"formula": "LiCrV(P2O7)2", "space_group": "P1", "property": "refractive index and optical absorption", "method": {"name": "r²SCAN+U by independent particles, moved to HSE06's gap, without excitons, local fields, phonons or spin–orbit coupling", "program": "dft", "known_error": "We have no test on magnets, and in our tests on 54 other crystals with direct gaps over 1.2 eV, it missed the refractive index measured below the gap by 3% on average."}, "notes": ["HSE06 can hold up moments and open a false gap in a compound that is really a metal, as many with one d electron or a mixed valence are.", "The onsets share the error of HSE06's gap. In our tests on 44 magnetic insulators of 3d metals, HSE06 missed the measured gap, mostly an edge of absorption, by 0.7 eV on average, and was usually too wide.", "Coordinates of k are in the reciprocal axes of the conventional cell.", "The remaining notes are on the crystal's structure and ground state.", "In our tests on oxides, the gap in r²SCAN with a U missed measured ones by 0.5 eV on average, and was about as often too wide as too narrow.", "r²SCAN+U can choose the wrong magnetic order, or give one to a crystal that really has none."], "caution": "Some of these results are doubtful; see the notes after them.", "values": {"refractive_index_at_long_wavelengths": 1.77, "electronic_permittivity": 3.13, "refractive_index_at_589_nm": 1.83, "refractive_index_at_589_nm_by_polarisation": {"at 54° from b": 1.76, "at 42° from b": 1.86, "at 39° from c": 1.88}, "birefringence_at_long_wavelengths": 0.101, "birefringence_at_589_nm": 0.123, "abbe_number": null, "onset_of_direct_absorption_at_1_per_μm_eV": 2.66, "onset_above_band_gap_eV": 0.18, "onset_of_direct_absorption_at_10_per_μm_eV": 3.8, "direct_absorption_at_589_nm_per_μm": 0, "efficiency_of_an_ideal_solar_cell_0.5_μm_thick_by_direct_absorption_percent": 8.1}, "structure": {"cell": {"a": 4.796, "b": 6.908, "c": 7.968, "alpha": 90.25, "beta": 90.79, "gamma": 107.3}, "sites": [["Li", "1a", -0.0028, 0.0032, -0.0034], ["Cr", "1a", 0.053, 0.0565, 0.3641], ["V", "1a", 0.6218, 0.6003, 0.8552], ["P", "1a", 0.0706, 0.4243, 0.0839], ["P", "1a", 0.233, 0.8495, 0.6778], ["P", "1a", 0.4408, 0.8143, 0.1847], ["P", "1a", 0.628, 0.2367, 0.5843], ["O", "1a", 0.001, 0.8141, 0.8134], ["O", "1a", 0.114, 0.8408, 0.5028], ["O", "1a", 0.2263, 0.9377, 0.1745], ["O", "1a", 0.2562, 0.5824, 0.2175], ["O", "1a", 0.2616, 0.4111, 0.9342], ["O", "1a", 0.4182, 0.7038, 0.6987], ["O", "1a", 0.4389, 0.2371, 0.4319], ["O", "1a", 0.4425, 0.071, 0.7182], ["O", "1a", 0.5833, 0.8145, 0.0127], ["O", "1a", 0.6613, 0.8701, 0.3241], ["O", "1a", 0.7046, 0.4323, 0.6882], ["O", "1a", 0.8162, 0.4997, 0.0265], ["O", "1a", 0.9033, 0.1824, 0.5485], ["O", "1a", 0.9672, 0.2226, 0.1701]], "relaxed_in": "r²SCAN+U (U = 1 eV on Cr and 1 eV on V)", "starting_structure": "a calculated one from the Materials Project"}, "ground_state": {"method": "r²SCAN+U", "program": "dft", "energy_above_hull_meV_per_atom": 7, "magnetic_order": "ferromagnetic"}, "notes_on_the_results": {"notes": ["Every transition is moved up by 1.41 eV, which makes the least direct gap 2.66 eV, as in HSE06. The band gap in HSE06 is 2.48 eV, and without phonons nothing is absorbed between the two.", "The transition across r²SCAN+U's least direct gap, at the zone-boundary point k = (−0.5, 0.5, 0.5), is weak: its Kane energy 2|p|²/m is 0.04 eV, as a mean over polarisations. No transition at that point up to 3.0 eV higher has a mean Kane energy of 1 eV.", "Some polarisation reaches 1 per μm at 2.66 eV, and at 2.77 eV all of them do, a spread of 0.11 eV. The first polarisation lies at 41° from c and the last at 38° from b, 88° apart.", "Up to 10 eV, the mean ε₂, smoothed by 0.1 eV, has peaks of 0.63 at 2.9 eV, 1.3 at 5.2 eV and 2.1 at 7.6 eV.", "The mean index rises by 0.1072 from 656 to 486 nm, for an Abbe number of 7.8, which doesn't count, since the crystal absorbs at or near those wavelengths.", "Sunlight (AM1.5G) offers 6.4 mA/cm² above the band gap of 2.48 eV, of which a film 500 nm thick on a mirror, with no reflection at its front, absorbs 4.1 by direct transitions. With only the radiative loss of a perfect absorber with that gap, a film's efficiency would be 8.1%. That is as uncertain as the absorption near the edge.", "The shift exceeds the gap that it corrects, so the strength of the absorption near the edge is uncertain. Where that absorption is strong, the index is uncertain too, even at long wavelengths. In a magnet one shift for all transitions is crude, and those within an ion's own shell, which colour many such crystals, are missing."]}, "run_times": {"this_property": ["HSE06 single point with band energies (21 atoms, 32 k-points, bands at 9 k-points, spin-polarised): 74 s on 16 vCPUs (AMD EPYC).", "r²SCAN+U single point with independent-particle optics (21 atoms, 192 k-points, 48-point k-mesh for the optics, 137 bands, k·p interpolation between the k-points, spin-polarised): 84 s on 16 vCPUs (AMD EPYC).", "r²SCAN+U single point with independent-particle optics (21 atoms, 192 k-points, 1 k-point for the optics, 37 empty bands, spin-polarised): 2.2 min on 16 vCPUs (AMD EPYC).", "Together these used 77 vCPU-minutes."]}}